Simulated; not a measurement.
{"formula": "C7H2Ag2O6", "space_group": "C2/c", "property": "effective masses", "method": {"name": "r²SCAN+rVV10 without spin–orbit coupling or phonons, as the bare bands' conductivity masses, averaged over each edge's carriers at 300 K", "program": "The DFT code and BoltzTraP2 26.3.1"}, "notes": ["A carrier's mass is the harmonic mean over directions.", "The distance to the next band is the least at one k-point, among the states within 0.1 eV of the edge.", "Coordinates of k are in the reciprocal axes of the conventional cell.", "The remaining notes are on the crystal's structure and ground state.", "r²SCAN+rVV10 puts Cu's and Ag's filled d levels too high, so such a compound's gap is typically 0.8 to 1.5 eV too narrow, and can close."], "caution": "Some of these results are doubtful; see the notes after them.", "structure": {"cell": {"a": 3.918, "b": 16.32, "c": 11.227, "beta": 97.4}, "sites": [["Ag", "8f", 0.1927, 0.2039, 0.3825], ["H", "8f", 0.2626, 0.4719, 0.5897], ["C", "4e", 0, 0.5452, 0.25], ["C", "8f", 0.1426, 0.4154, 0.1653], ["C", "8f", 0.1425, 0.4982, 0.1598], ["C", "8f", 0.18, 0.1424, 0.9112], ["O", "4e", 0, 0.3744, 0.25], ["O", "4e", 0, 0.6225, 0.25], ["O", "8f", 0.0453, 0.1116, 0.9959], ["O", "8f", 0.1707, 0.2163, 0.8783]], "relaxed_in": "r²SCAN+rVV10", "starting_structure": "a measured one from the Crystallography Open Database"}, "values": {"electron_mass_mₑ": 8.6, "electron_masses_by_direction_mₑ": {"at 6° from a": 4.4, "at 6° from the normal to the ab plane": 12, "along b": 28}, "electron_density_of_states_mass_mₑ": 13, "effective_density_of_conduction_states_at_300_K_per_cm3": 1.2e+21, "conduction_bottom_at": "near k = (0.26, 0.02, −0.28)", "distance_to_the_next_conduction_band_eV": 0.0, "hole_mass_mₑ": 2.8, "hole_masses_by_direction_mₑ": {"at 29° from [10−1]": 2.1, "along b": 2.8, "at 23° from [101]": 4.4}, "hole_density_of_states_mass_mₑ": 2.7, "effective_density_of_valence_states_at_300_K_per_cm3": 1.1e+20, "valence_top_at": "Γ", "distance_to_the_next_valence_band_eV": 0.0}, "ground_state": {"method": "r²SCAN+rVV10", "program": "dft", "energy_above_hull_meV_per_atom": 276, "magnetic_order": "none"}, "notes_on_the_results": {"notes": ["HSE06 puts the conduction bottom near k = (0.21, 1, 0.41), so the electrons' masses may differ from these.", "The remaining notes are on the crystal's structure and ground state.", "Its volume ends 6% smaller and its cell's c ends 6% shorter than in the measured structure from which it began."], "on_the_method": {"known_error": "We have no test on bands as narrow as its electrons', whose masses depend strongly on the functional, and whose real carriers often hop as small polarons, while in our tests the holes' masses of nine semiconductors were 13% off HSE06's."}}, "run_times": {"this_property": ["r²SCAN+rVV10 single point with band energies, 5 runs (34 atoms, 24 k-points): from 15 s (bands at 62 k-points) to 46 s (bands at 320 k-points) on 16 vCPUs (AMD EPYC), summing to 2.6 min.", "r²SCAN+rVV10 single point with band energies (34 atoms, 24 k-points, bands at 1 k-point): 14 s on 4 vCPUs (AMD EPYC).", "BoltzTraP2, band interpolation and Boltzmann transport (34 atoms, 8 bands, 497 irreducible k-points): 5 s on 4 vCPUs (Intel Xeon).", "Together these used 43 vCPU-minutes."]}}